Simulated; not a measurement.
{"formula": "NaMnBr5", "space_group": "P-1", "property": "magnetic ground state among collinear orders", "method": {"name": "r²SCAN+U+rVV10 (U = 1.7 eV on Mn)", "program": "dft", "known_error": "On oxides and halides with a U in our tests, it told rightly whether a magnet has a net moment or is an antiferromagnet in 158 of 184, missed measured ordered moments by 0.3 μB on average, and gave an order to 10 of 11 that really have none. Its competing phases and elements may have used any of our builds. Put on one zero, their energies agreed within 0.13 meV per atom in nine of ten, but about one magnetic run in fifty ended in another state."}, "notes": ["The moments are spins alone, and a site's is that within a sphere whose radius is about 0.4 of its atom's shortest bond.", "A label such as Mn1 counts that element's sites, in the structure's order.", "In our tests on five chlorides and bromides, the gap in r²SCAN with a U was up to 1.5 eV too narrow."], "caution": "Some of these results are doubtful; see the notes after them.", "structure": {"cell": {"a": 6.538, "b": 7.263, "c": 9.379, "alpha": 109.4, "beta": 92.1, "gamma": 111.17}, "sites": [["Na", "2i", 0.4019, 0.6469, 0.2177], ["Mn", "1a", 0, 0, 0], ["Mn", "1b", 0, 0, 0.5], ["Br", "2i", 0.0476, 0.6924, 0.8155], ["Br", "2i", 0.0839, 0.873, 0.2077], ["Br", "2i", 0.2746, 0.3591, 0.5608], ["Br", "2i", 0.2997, 0.889, 0.569], ["Br", "2i", 0.4029, 0.2239, 0.0343]], "relaxed_in": "r²SCAN+U+rVV10 (U = 1.7 eV on Mn)", "starting_structure": "a calculated one from the Alexandria database"}, "values": {"magnetic_order": "ferromagnetic", "kind_of_order_is_decided_in_this_method": true, "net_moment_μB_per_formula_unit": 3.0, "magnetisation_T": 0.18, "site_moments_μB": {"Mn1": 3.69, "Mn2": 3.92, "Br2": -0.09, "Br4": -0.31, "Br1": -0.18, "Br5": -0.1, "Br3": -0.12}, "list_of_orders": [{"order": "parallel spins", "energy_meV_per_magnetic_atom": 0}, {"order": "spins opposed in none of the Mn1–Mn2 pairs at 4.69 Å, none of the Mn1–Mn1 pairs at 6.54 Å and all of the Mn1–Mn2 pairs at 7.22 Å", "energy_meV_per_magnetic_atom": 10.7}, {"order": "spins opposed in half of the Mn1–Mn2 pairs at 4.69 Å, none of the Mn1–Mn1 pairs at 6.54 Å and half of the Mn1–Mn2 pairs at 7.22 Å", "energy_meV_per_magnetic_atom": 35}, {"order": "spins opposed in all of the Mn1–Mn2 pairs at 4.69 Å, none of the Mn1–Mn1 pairs at 6.54 Å and all of the Mn1–Mn2 pairs at 7.22 Å", "energy_meV_per_magnetic_atom": 60}]}, "ground_state": {"method": "r²SCAN+U+rVV10", "program": "dft", "energy_above_hull_meV_per_atom": 133}, "notes_on_the_results": {"notes": ["By their coarse meshes of k-points, the list's energies can be several meV off.", "The crystal's relaxation began in space group C2/c with 14 atoms in the primitive cell, and didn't keep that symmetry.", "This is the lowest state found from 27 collinear starts. The list's distances and energies, per Mn, are from rougher runs with fewer k-points, on one structure close to the final one. With the two compared states relaxed and with the full k-points, the best other state lies 10.8 meV per Mn higher. The list leaves out further states, from +76 up.", "Parallel spins gain 58 meV per Mn by a distortion that changes the crystal's symmetry, to which an opposed order led, and the comparison allows for that.", "The electrons with a U may settle in several states, and this is the lowest that a search found in this cell."]}}